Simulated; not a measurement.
{"formula": "NaI", "space_group": "Fm-3m", "property": "the optical frequencies, with the atoms that move in each", "method": {"name": "lattice dynamics at Γ, starting from the crystal as relaxed in vdW-DF-cx", "program": "VASP 6.6.1", "run_in": "vdW-DF-cx", "as_run": ["VASP calculated the vibrations at Γ from displacements in vdW-DF-cx, for the relaxed crystal."], "in_general": "The harmonic frequencies at the zone centre of the primitive cell are calculated in the ground state's own method and magnetic order, for a metal or an insulator. They leave out the longitudinal shift, anharmonicity and the rest of the zone, so they can't show that a crystal is stable. Against 15 or more crystals' measurements, r²SCAN's and HSE06's highest frequency was typically 2 or 3% off, more if soft. Our DFT code gives the force constants, or VASP the forces on displaced atoms, from which our own scripts take them. The scripts impose the crystal's symmetry and the acoustic sum rule, and find the modes."}, "notes": ["VASP calculated the vibrations at Γ from displacements in vdW-DF-cx, for the relaxed crystal."], "structure": {"cell": {"a": 6.464}, "sites": [["Na", "4a", 0, 0, 0], ["I", "4b", 0.5, 0.5, 0.5]], "relaxed_in": "vdW-DF-cx", "starting_structure": "a measured one from the Crystallography Open Database"}, "values": {"lowest_optical_vibration_at_Γ_in_cm⁻¹": 122, "highest_vibration_at_Γ_without_the_longitudinal_shift_in_cm⁻¹": 122}, "notes_on_the_results": {"notes": ["Optical vibrations at Γ in cm⁻¹: 122 (×3). Its kinetic energy is 85% Na and 15% I. In a polar crystal these are the transverse frequencies.", "Each element's frequency in cm⁻¹, if one of its atoms moved in every primitive cell, all in step, with the other atoms held, as a root mean square over sites and directions: Na 112 and I 48. The root mean square of all the frequencies at Γ, with the three acoustic ones as zero, is 86 cm⁻¹."]}, "run_times": {"this_calculation": ["VASP, vdW-DF-cx forces in one displaced cell for Γ phonons, 2 runs (2 atoms, 5×5×5 k-mesh): 17 to 22 s each on 16 vCPUs."]}}